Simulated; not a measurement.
{"formula": "Cu2O", "space_group": "Pn-3m", "property": "a dopant's or impurity's charge states, levels and formation energy", "of": {"defect": "interstitial Si"}, "series": ["Guests between the atoms in Cu2O (Pn-3m)", "Si between the atoms in different crystals"], "results": {"r²SCAN": {"method": {"name": "r²SCAN supercell at one k-point, searched from several starting structures in PBEsol, with more supplied afterwards, corrected for its size, and set against HSE06's band edges, with the energies of the states that are stable or nearly so from a larger supercell of 120 atoms", "program": "VASP 6.6.1 for the supercells and the alignment of the band edges, and our DFT code for the host's permittivities, gap in HSE06 and competing phases, with our own scripts for the search, the relaxations and the size correction", "known_error": "As it's run here, against 10 measured levels of interstitials (all in Si or Ge), this method was 0.08 eV off on average, or 7% of the gap (18% at worst), where guessing mid-gap is 27% off. Any that it didn't find in the gap (2) count as at its edge. That passed our mark. The tests of the method as it's run here weren't blind: the calculation, and our rules for which values count, were refined after results on those cases had been seen, though nothing was fitted to them. Formation energies were checked only for 8 interstitial 3d metals in Si, and were 0.43 eV (16%) from measured ones on average, and mostly too low.", "formation_energies": "They are VASP's, all raised by 0.26 eV, which is our DFT code's difference from it on single points at a charge of −1, each with its own elements. That is because VASP's PAW files here are lighter."}, "values": {"host_band_gap_in_HSE06_eV": 2.03, "stable_charges": [0, -1], "further_charges_may_be_stable": true, "transition_levels": [{"charges": "0/-1", "above_valence_band_eV": null, "below_conduction_band_eV": null}], "formation_energy_with_fermi_level_at_valence_band_top_eV": {"0": null, "-1": 5.88}, "formation_energy_with_fermi_level_in_mid_gap_eV": null, "growth_for_these_energies": {"favours_the_defect": "most", "chemical_potentials_from_elements_at_0_K_eV": {"Si": -5.92}, "in_equilibrium_with": ["the phases into which the crystal would decompose, in its place", "elemental Cu", "solid CuO from the Materials Project", "solid SiO₂ from the Materials Project"]}, "unpaired_electrons": {"-1": 1}}, "bader_charges": {"method": "Bader's partition of r²SCAN's density in our DFT code, on VASP's structures and spins, in units of e. They are usually much smaller than formal charges.", "by_the_cell's_charge": {"+2": {"guest": 1.85, "nearest_neighbours": [{"element": "O", "count": 2, "mean_charge": -1.42, "in_the_perfect_crystal": -1.15}]}, "−1": {"guest": 3.29, "nearest_neighbours": [{"element": "O", "count": 4, "mean_charge": -1.48, "in_the_perfect_crystal": -1.15}]}}}, "second_code": {"method": "Our DFT code repeated the stable states in r²SCAN as single points on VASP's structures and spins, with its own PAW files and its own energies of the elements. It then searched each for a lower electronic state, with the spin free and the atoms held. The structures, the band edges, any change in a larger supercell and any hydrogen-like estimate are taken from the first calculation, so those aren't checked.", "search_by_charge": {"+2": "It found no state more than 0.05 eV lower.", "−1": "It found no state more than 0.05 eV lower."}}}, "HSE06": {"method": {"name": "HSE06 supercell at one k-point, with the atoms relaxed from where r²SCAN left them after a search in PBEsol, and also from where the other hybrid did, and from the structures that were supplied afterwards, and corrected for its size, with r²SCAN's changes of energy in a larger supercell of 120 atoms", "program": "Our DFT code, after the semilocal runs in VASP 6.6.1, with our own scripts for the search, the relaxations and the size correction", "known_error": "As it's run here, against 9 measured levels of interstitials (all in Si or Ge), this method was 0.13 eV off on average, or 12% of the gap (28% at worst), where guessing mid-gap is 26% off. Any that it didn't find in the gap (2) count as at its edge. That missed our pass mark, since it lacked over a fifth of the levels. It gave no value for 1 more. The tests of the method as it's run here weren't blind: the calculation, and our rules for which values count, were refined after results on those cases had been seen, though nothing was fitted to them."}, "values": {"host_band_gap_eV": 2.03, "stable_charges": [0, -1], "further_charges_may_be_stable": true, "transition_levels": [{"charges": "0/-1", "above_valence_band_eV": 1.14, "below_conduction_band_eV": 0.89}], "capture_of_a_carrier": {"charge_before": -1, "captures": "hole", "zero_phonon_line_eV": 1.14, "relaxation_energy_eV": 0.2, "mean_phonon_energy_meV": 45, "huang_rhys_factor": 4.6, "classical_barrier_to_nonradiative_capture_eV": 1.08, "emission_peak_if_radiative_eV": 0.94, "emission_width_at_300_K_eV": 0.27}}}, "DD-RSH-CAM": {"method": {"name": "DD-RSH-CAM supercell at one k-point, with the atoms relaxed from where r²SCAN left them after a search in PBEsol, and also from where the other hybrid did, and from the structures that were supplied afterwards, and corrected for its size, with r²SCAN's changes of energy in a larger supercell of 120 atoms", "program": "Our DFT code, after the semilocal runs in VASP 6.6.1, with our own scripts for the search, the relaxations and the size correction", "known_error": "As it's run here, against 9 measured levels of interstitials (all in Si or Ge), this method was 0.23 eV off on average, or 20% of the gap (54% at worst), and mostly too high, where guessing mid-gap is 26% off. Any that it didn't find in the gap (2) count as at its edge. That missed our pass mark, since it lacked over a fifth of the levels. It gave no value for 1 more. The tests of the method as it's run here weren't blind: the calculation, and our rules for which values count, were refined after results on those cases had been seen, though nothing was fitted to them."}, "values": {"host_band_gap_eV": 2.34, "stable_charges": [2, 0], "further_charges_may_be_stable": true, "transition_levels": [{"charges": "+2/0", "above_valence_band_eV": 0.12, "below_conduction_band_eV": 2.22}]}}}, "agreement": "The functionals r²SCAN, HSE06 and DD-RSH-CAM disagree on whether this defect can turn positive (a donor level) or negative (an acceptor level): in r²SCAN and HSE06 it is stable at a charge of 0 and −1; in DD-RSH-CAM at +2 and 0. A level counts here however deep it is, and needn't dope the crystal. In r²SCAN a state at a disputed charge isn't counted, so that difference may not be real. Further charges may be stable in each. No level has a value in two of them. Levels that aren't settled in r²SCAN are left out of this comparison, and may differ more. These results aren't independent: they share the structures that were supplied, the hybrids otherwise start from r²SCAN's structures and spins, or from each other's, and try no other charge, and r²SCAN takes HSE06's band edges. At a charge of −1 the two hybrids ended in different structures. Each tried the other's only where its notes say so, and no value of r²SCAN's comes from either.", "explaining_quantities": {"about": "These are for the first supercell, and the charges that came out stable, except those whose energy is only an estimate. Each functional relaxes from the last one's structure, and stops once it's predicted to gain under 8 meV more (16 in r²SCAN, after its first step), so distances may be a few hundredths of an Å off its own minimum, or still the last one's. One k-point can split bonds that should be equal, by as much as 6% for a soft centre in a narrow gap, and so a splitting of that size doesn't show a real distortion. A guest's move off its site may be false too. Orbitals are Kohn–Sham ones at the supercell's one k-point, which misses the band edges, and count from that functional's own valence-band top with no correction for the cell's charge, so they aren't transition levels. The nearest atoms needn't all be bonded.", "host_band_edges_on_r²SCAN's_structure_with_the_mean_potentials_aligned": {"r²SCAN": {"valence_band_top_eV": 0.0, "conduction_band_bottom_eV": 0.79}, "HSE06": {"valence_band_top_eV": -0.82, "conduction_band_bottom_eV": 1.21}}, "host_static_permittivity_in_r²SCAN_principal_values": [9.2, 9.2, 9.2], "r²SCAN": {"moments_and_shares": "within VASP's atomic spheres", "by_charge": {"+2": {"is_settled": false, "nearest_atoms_Å": {"O": [1.64, 1.69], "Cu": [2.22, 2.58]}, "largest_move_of_a_host_atom_Å": 2.74, "the_cell's_moment_μB": 0, "highest_filled_orbital": {"eV": -0.17, "percent_on_the_guest": 0}, "lowest_empty_orbital": {"eV": 0.66, "percent_on_the_guest": 4}}, "-1": {"nearest_atoms_Å": {"O": [1.61, 1.61, 1.63, 1.71]}, "largest_move_of_a_host_atom_Å": 3.25, "the_cell's_moment_μB": 1, "moment_on_the_guest_μB": 0.0, "highest_filled_orbital": {"eV": 0.2, "percent_on_the_guest": 0}, "lowest_empty_orbital": {"eV": 0.54, "percent_on_the_guest": 0}}}}, "HSE06": {"moments_and_shares": "Hirshfeld's and Voronoi's, in our DFT code", "by_charge": {"0": {"nearest_atoms_Å": {"O": [1.6, 1.6, 1.62, 1.7]}, "largest_move_of_a_host_atom_Å": 3.25, "the_cell's_moment_μB": 0, "highest_filled_orbital": {"eV": 0.16, "percent_on_the_guest": 0}, "lowest_empty_orbital": {"eV": 1.42, "percent_on_the_guest": 0}}, "-1": {"nearest_atoms_Å": {"O": [1.59, 1.6, 1.62, 1.71]}, "largest_move_of_a_host_atom_Å": 3.24, "the_cell's_moment_μB": 1, "moment_on_the_guest_μB": 0.01, "highest_filled_orbital": {"eV": 0.51, "percent_on_the_guest": 0}, "lowest_empty_orbital": {"eV": 1.73, "percent_on_the_guest": 0}}}}, "DD-RSH-CAM": {"moments_and_shares": "Hirshfeld's and Voronoi's, in our DFT code", "by_charge": {"+2": {"nearest_atoms_Å": {"O": [1.61, 1.64], "Cu": [2.25, 2.8]}, "largest_move_of_a_host_atom_Å": 2.84, "the_cell's_moment_μB": 0, "highest_filled_orbital": {"eV": -0.06, "percent_on_the_guest": 0}, "lowest_empty_orbital": {"eV": 2.34, "percent_on_the_guest": 6}}, "0": {"nearest_atoms_Å": {"O": [1.59, 1.59, 1.61, 1.68]}, "largest_move_of_a_host_atom_Å": 3.23, "the_cell's_moment_μB": 0, "highest_filled_orbital": {"eV": 0.33, "percent_on_the_guest": 0}, "lowest_empty_orbital": {"eV": 2.01, "percent_on_the_guest": 0}}}}}, "structure": {"host": {"relaxed_in": "r²SCAN", "relaxed_by": "our DFT code", "origin_choice": 2, "cell": {"a": 4.247}, "sites": [["Cu", "4b", 0, 0, 0], ["O", "2a", 0.25, 0.25, 0.25]], "starting_structure": "a measured one from the Crystallography Open Database"}, "defect_in_r²SCAN": {"supercell_vectors_Å": [[0.0, -4.247, -8.493], [-8.493, 0.0, 4.247], [-4.247, 8.493, 0.0]], "the_16_nearest_atoms_from_the_guest_by_charge_Å": {"+2, not settled": [["O", 0.08, -0.52, 1.55], ["O", -0.82, -1.28, -0.74], ["Cu", 1.64, 1.37, -0.61], ["Cu", -2.06, 1.55, 0.13], ["Cu", -0.37, 1.05, 2.53], ["Cu", -0.18, 1.64, -2.31], ["Cu", 2.0, 1.26, 1.72], ["Cu", -2.12, -0.56, -1.93], ["Cu", 2.07, -0.64, -2.11], ["O", -1.22, 2.65, -1.11], ["Cu", 1.65, -1.02, 2.45], ["Cu", -0.02, -2.54, -1.93], ["Cu", -2.02, -2.48, 0.19], ["O", -3.02, 0.54, 1.35], ["O", 1.02, 0.48, -3.17], ["Cu", 2.08, -2.82, 0.16]], "-1": [["O", -0.79, 1.05, 0.93], ["O", -1.02, -0.98, -0.78], ["O", 1.0, 0.68, -1.09], ["O", 0.96, -0.93, 1.07], ["Cu", -2.11, 0.46, -1.79], ["Cu", -0.39, 2.21, -1.86], ["Cu", 1.82, -0.92, -2.23], ["Cu", 2.07, -2.2, 0.2], ["Cu", -2.07, 2.23, -0.08], ["Cu", 0.01, -2.02, 2.33], ["Cu", 2.15, -0.01, 2.25], ["Cu", -0.07, -2.38, -2.11], ["Cu", 0.11, 2.11, 2.48], ["Cu", -2.13, -2.45, 0.34], ["Cu", 2.86, 1.03, -1.52], ["Cu", -2.3, -0.02, 2.52]]}}}, "notes": {"on all the methods": ["Charges from +4 to −1 were calculated, in a supercell of 54 atoms whose images lie 9.5 Å apart. There, at one mean-value k-point, away from Γ, VASP relaxed 79 defect structures with PBEsol, and then, with r²SCAN, the best at each charge that the defect held. A relaxation stops, often at its first step in the second functional, once it is predicted to gain under 4 meV more in the first or 8 meV in the second (16 after its first step), and that gain is counted. One that runs out of steps may have up to 50 meV left. The size correction (after Kumagai and Oba) uses a static permittivity of 9.2. Of the structures in PBEsol, 48 began from random places, at charges of +2, +1, 0 and −1, and ten of these came to no usable end. Where PBEsol left other forms near the best there, the lowest few were relaxed in r²SCAN too. That stage, with its finds carried to nearby charges, lowered the first supercell's own state by 0.09 eV at +2 and 0.29 eV at +1. Since the first supercell's size can decide between close structures, three more of them, at a charge of +2, were relaxed in r²SCAN in a larger one too. No clearly lower state came of that. After all that, four more structures were supplied, since other runs of ours suggested a lower state or a further stable charge. At 0 and −1 there were two that we had reached by relaxations, at this charge or others, from a structure that a separate search of ours by DFT had found for the same defect in another supercell. At +2 and +1 there were two that we had reached by relaxations, at this charge or others, from a starting structure with the guest in a host atom's place and that atom beside it. Each was relaxed in r²SCAN in the first supercell and, if it was sound there, in the larger one, which decides. That lowered r²SCAN's own state by 0.92 eV at +2, 0.63 eV at +1, 1.42 eV at 0 and 3.26 eV at −1. Each form that we had reached so was also tried in PBEsol at any nearby charge where it seemed promising, and only the best were supplied.", "But for what was supplied, only its likeliest places and some random ones were calculated, so a lower one may have been missed.", "A guest that takes a host atom's site, and leaves that atom between the others, can count as this defect too, but the search often misses such forms. The values aren't compared with those of the two as separate defects, which may cost less.", "Only the nearest neighbours are listed, so longer bonds may be left out.", "Every value leaves out spin–orbit coupling, which in r²SCAN narrows the host's gap by 0.09 eV (11%).", "The host was relaxed with its symmetry kept. On a coarser k-mesh that both codes took, VASP's gap with the supercell's PAW files differs from our DFT code's in HSE06 by +0.007 eV (+0.4%), and in DD-RSH-CAM by +0.018 eV (+0.8%).", "DD-RSH-CAM's share of exact exchange comes from the electronic permittivity in r²SCAN, and wasn't made self-consistent. Fitted to the screening in the random-phase approximation on r²SCAN's bands, its inverse range is 1.37 Å⁻¹.", "The search can still miss a lower structure. In 91 settled defects of a random sample, twelve further random starting structures at each charge that they held lowered the least energy at some Fermi level by over 0.1 eV in 11, in r²SCAN's first supercell. The median of those falls was 0.4 eV (17% of the gap), and the largest 1.9 eV. Counting unstable charges too, 27 of 424 states fell by over 0.1 eV. This record's values include no such further random structures.", "At a charge of +2 and +1, the stage with random starts replaced the search's earlier state, for a gain of under 0.5 eV. That earlier state may not have gone on to any larger supercell or hybrid, where it could be the lower. ", "To scale any error here, 0.1 eV is 4.9% of this crystal's gap in HSE06. The tests and other runs of ours that the methods' notes cite mostly used earlier builds of the programs."], "on r²SCAN": ["Aligned by the mean electrostatic potential, HSE06's valence-band top lies 0.82 eV below r²SCAN's, and its conduction-band bottom 0.42 eV above r²SCAN's, whose gap is 0.79 eV with the supercell's settings. Unless it is said below, a deep level stays put while those edges move, so its depth changes by that edge's shift.", "With r²SCAN, VASP also relaxed the states that are stable or nearly so in a larger supercell, of 120 atoms whose images lie 12.7 Å apart, and corrected them likewise. That changed their energies by +0.19 eV at +2, +0.10 eV at +1, −0.27 eV at 0 and −0.25 eV at −1. The results include those changes, while the structures are the first cell's. Any other charge takes the change of the nearest one that was repeated. Counting from the valence-band top, the first cell alone gave (+2/−1) unsettled at 0.22 eV. A still larger cell might move the formation energy by up to as much again, either way.", "The level (0/−1) isn't given: a further hole may well be held like the one before it, but this method can't show how deeply.", "At a charge of +2, it has 2 O at 1.64 to 1.69 Å, and one Cu atom has moved 2.7 Å off its site. At a charge of −1, with one unpaired electron and 63% of the atoms' spin on four Cu and one O, it has 4 O at 1.61 to 1.71 Å, and one Cu atom has moved 3.3 Å away from it.", "These energies put the crystal 34 meV per atom above its competing phases of other formulas, so it is taken as level with them, which narrows the chemical potentials' range or fixes them. From its element at 0 K, whatever else that would form, it costs 5.92 eV less.", "At a charge of 0 at least one starting structure didn't settle, or moved atoms too far out for this cell, and is left out. The study stops at a charge of −1, though the defect may have room for more electrons. So a level may be missing, and the formation energy too high where the Fermi level is high. Runs beyond it were made, but some didn't settle or moved atoms too far out for this cell.", "These further numbers aren't settled. By r²SCAN's own states, at +2, +1, 0 and −1, (0/−1) lies 0.36 eV inside the valence band, and (+2/−1) lies 0.08 eV above the valence-band top. A carrier in a wide orbital is counted from its band edge there, and moves with it from r²SCAN to HSE06. The energy of so spread a hole depends on the cell. At its one k-point, the perfect crystal's highest filled level lies 0.10 eV below the valence-band top.", "Whether a charge more positive than 0 is stable isn't known, since that turns on an energy that this method can't give.", "These numbers aren't settled, and are only for information. With the Fermi level at the valence-band top, the formation energy came out at 5.64 eV at a charge of +2, 6.45 eV at +1 and 5.68 eV or less at 0. A bound isn't a run's energy, but that of the next charge with a weakly bound carrier added. In mid-gap the formation energy came out at 4.87 eV.", "O₂ is taken as no richer than at 1000 K and 1 bar, and all else is at 0 K.", "The energy at a charge of 0 and the levels beside it aren't settled, since they turn on whether one of its orbitals shifts with a band edge from r²SCAN to HSE06.", "The chemical potentials rest on energies at 0 K in r²SCAN, by our DFT code, of the elements, the host and any competing phases, each relaxed within its symmetry and searched for lower magnetic states in small cells. Those phases were picked from lists of known and predicted crystals by earlier calculations and learned potentials' estimates, so one may have been missed. Unmeasured cells that seem to be only the host with a little of the guest weren't counted.", "At a charge of −1 it has pushed one Cu so far that it may have taken that atom's site, and left that atom as the interstitial. The two may then cost less apart."], "on HSE06": ["Our DFT code then relaxed the perfect cell and nine of the defect's structures in HSE06, on the same lattice. The perfect cell's atoms moved by up to 0.01 Å, which gained 0.01 eV, and the defect's structures were given the same moves beforehand. The valence-band top is the perfect cell's highest level, moved by HSE06's step from its k-point to the true top, and the gap of 2.0 eV is HSE06's by our DFT code.", "At each structure's end our DFT code searched for a lower electronic state, with the net spin free. The atoms were held in that search, so it can miss a state that is lower only once they have moved. For the states that count it found none more than 0.03 eV lower.", "At a charge of +2 the defect was also relaxed from the structure and spin that it has in DD-RSH-CAM, which gave no clearly lower state that it holds tightly. Last, this hybrid relaxed the defect straight from each supplied structure. At +2, +1, 0 and −1 that gave the state that counts, whose gain on relaxing is from there.", "With r²SCAN, VASP also relaxed the states that are stable or nearly so in a larger supercell, of 120 atoms whose images lie 12.7 Å apart, and corrected them likewise. That changed their energies by +0.19 eV at +2, +0.10 eV at +1, −0.27 eV at 0 and −0.25 eV at −1. HSE06 wasn't run in that cell, and its energies at those charges are given the same changes. Any other charge takes the change of the nearest one that was repeated.", "As the Fermi level rises through the gap, the defect's charge goes from 0 to −1. (0/−1) lies 1.14 eV above the valence-band top and 0.89 eV below the conduction-band bottom. No positive state was found to be stable in the gap (though the crossing (+2/0) lies only 0.24 eV inside the valence band).", "Counting from the valence-band top, the study from r²SCAN's energies, in the same gap, has (+2/0) not settled; (0/−1) not settled. Not all of that study's levels are settled.", "At a charge of 0, it has 4 O at 1.60 to 1.70 Å, and one Cu atom has moved 3.3 Å away from it. At a charge of −1, with one unpaired electron and 63% of the atoms' spin on four Cu and one O, it has 4 O at 1.59 to 1.71 Å, and one Cu atom has moved 3.2 Å away from it.", "At a charge of +2 it can rearrange, but the best such structure that was found misses being stable by 0.49 eV where it comes nearest: it has 2 O at 1.62 to 1.66 Å, and one Cu atom has moved 2.8 Å off its site.", "The defect's own relaxation in HSE06 gained 0.13 eV at +2, 0.11 eV at +1, 0.20 eV at 0 and 0.16 eV at −1.", "At a charge of −1 the defect can capture a hole from the valence-band top, which frees 1.14 eV. The atoms then move, by 2.3 amu^½ Å in mass-weighted distance, and give 0.20 eV to phonons, so the emission peaks at 0.94 eV. By the forces that set off that motion, the phonons' mean energy is 45 meV, and so the Huang–Rhys factor is 4.6. That makes the band 0.22 eV wide at half its height in the cold, and 0.27 eV at 300 K. The two states' parabolas cross 1.1 eV up, which is the classical barrier to capture without light. Any error in HSE06's gap passes into these energies. Stiff modes rule the phonons' mean energy, so the Huang–Rhys factor is a lower bound. This hybrid's light, as it's calculated here, wasn't checked against measurement.", "At a charge of 0 at least one starting structure didn't settle, or moved atoms too far out for this cell, and is left out. The study stops at a charge of −1, though the defect may have room for more electrons. So a level may be missing where the Fermi level is high. Runs beyond it were made, but some didn't settle or moved atoms too far out for this cell.", "At a charge of 0 and −1 it has pushed one Cu so far that it may have taken that atom's site, and left that atom as the interstitial. The two may then cost less apart."], "on DD-RSH-CAM": ["Our DFT code then relaxed the perfect cell and nine of the defect's structures in DD-RSH-CAM, on the same lattice. The perfect cell's atoms moved by up to 0.01 Å, which gained 0.01 eV, and the defect's structures were given the same moves beforehand. The valence-band top is the perfect cell's highest level, moved by DD-RSH-CAM's step from its k-point to the true top, and the gap of 2.3 eV is DD-RSH-CAM's by our DFT code. DD-RSH-CAM's share of exact exchange falls from 100% at short range to 12% at long range, which is the inverse of the crystal's electronic permittivity, and is half way between at 0.3 Å. In our tests DD-RSH-CAM gives Cu₂O its measured gap, but makes those of CuCl, CuBr and CuI 0.5 to 0.8 eV too wide.", "At each structure's end our DFT code searched for a lower electronic state, with the net spin held, since that search didn't finish in the perfect cell. The atoms were held in that search, so it can miss a state that is lower only once they have moved. For the states that count it found none more than 0.03 eV lower.", "At a charge of +2 the defect was also relaxed from the structure and spin that it has in HSE06, which gave no clearly lower state that it holds tightly. Last, this hybrid relaxed the defect straight from each supplied structure. At +2 and 0 that gave the state that counts, whose gain on relaxing is from there. At +1 and −1 that came to no usable end.", "With r²SCAN, VASP also relaxed the states that are stable or nearly so in a larger supercell, of 120 atoms whose images lie 12.7 Å apart, and corrected them likewise. That changed their energies by +0.19 eV at +2, +0.10 eV at +1, −0.27 eV at 0 and −0.25 eV at −1. DD-RSH-CAM wasn't run in that cell, and its energies at those charges are given the same changes. Any other charge takes the change of the nearest one that was repeated. But the hybrid's state takes 0.00 eV at +1 and +0.14 eV at −1 instead, which is r²SCAN's change for another of its structures or spins.", "As the Fermi level rises through the gap, the defect's charge goes from +2 to 0. (+2/0) lies 0.12 eV above the valence-band top and 2.22 eV below the conduction-band bottom. It takes more than one electron at once (negative U), and there the charge +1 lies 1.12 eV higher. No negative state was found to be stable in the gap.", "Counting from the valence-band top, the study from r²SCAN's energies, in HSE06's gap of 2.0 eV, has (+2/0) not settled; (0/−1) not settled. Not all of that study's levels are settled.", "At a charge of +2, it has 2 O at 1.61 to 1.64 Å, and one Cu atom has moved 2.8 Å off its site. At a charge of 0, it has 4 O at 1.59 to 1.68 Å, and one Cu atom has moved 3.2 Å away from it.", "The defect's own relaxation in DD-RSH-CAM gained 0.35 eV at +2, 0.31 eV at +1, 0.58 eV at 0 and 0.42 eV at −1.", "At a charge of 0 at least one starting structure didn't settle, or moved atoms too far out for this cell, and is left out. That near the valence-band top, and at so high a charge, (+2/0) may not lie in the gap at all, given the error of the correction for the cell's size. The study stops at a charge of −1, though the defect may have room for more electrons. So a level may be missing where the Fermi level is high. Runs beyond it were made, but some didn't settle or moved atoms too far out for this cell.", "At a charge of 0 it has pushed one Cu so far that it may have taken that atom's site, and left that atom as the interstitial. The two may then cost less apart."]}, "run_times": ["HSE06 single point, with a search for lower states, in our DFT code (54 atoms): 329 s on 8 vCPUs (AMD EPYC).", "HSE06 relaxation, with a search for lower states, in our DFT code, 7 runs (54 to 55 atoms): 165 to 1,286 s each on 8 vCPUs (AMD EPYC, Intel Xeon).", "HSE06 band edges of the host in our DFT code (6 atoms): 7 s on 16 vCPUs (AMD EPYC).", "DD-RSH-CAM single point, with a search for lower states, in our DFT code (54 atoms): 2,139 s on 8 vCPUs (AMD EPYC).", "DD-RSH-CAM relaxation, with a search for lower states, in our DFT code, 7 runs (54 to 55 atoms): 234 to 7,167 s each on 8 vCPUs (AMD EPYC, Intel Xeon).", "DD-RSH-CAM band edges of the host in our DFT code (6 atoms): 8 s on 16 vCPUs (AMD EPYC).", "HSE06 relaxation, with a search for lower states, in our DFT code, 4 runs (55 atoms): 18 to 31 s each on one H100.", "HSE06 single point, with a search for lower states, in our DFT code (55 atoms): 11 s on one H100.", "DD-RSH-CAM relaxation, with a search for lower states, in our DFT code, 5 runs (54 to 55 atoms): 17 to 84 s each on one H100.", "HSE06 single point of a reference in our DFT code (2 atoms): 11 s on 8 vCPUs (AMD EPYC).", "r²SCAN single point, with a search for lower states, in our DFT code, 3 runs (54 to 55 atoms): 86 to 140 s each on 8 vCPUs (Intel Xeon).", "r²SCAN single point of a reference in our DFT code (2 atoms): 3 s on 8 vCPUs (AMD EPYC)."]}